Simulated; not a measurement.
{"formula": "SrPt(PO4)2", "space_group": "C2/c", "property": "spin–orbit splittings at the band edges", "method": {"name": "r²SCAN with spin–orbit coupling", "program": "dft", "known_error": "In our tests on 11 semiconductors with no atom heavier than tellurium, r²SCAN's split-off energies were typically 5% under the measured ones (in Carrier and Wei, arXiv:cond-mat/0403409), while its gaps are usually too narrow, and its spin splittings have had only one test against measurement (Sakano et al., arXiv:1205.3005)."}, "notes": ["The bands, and so the gap, were made self-consistent with spin–orbit coupling, with no atom moved.", "The crystal has an inversion, which with time reversal keeps every level twofold, so no band's spins are split.", "Coordinates of k are in the reciprocal axes of the conventional cell.", "The remaining notes are on the crystal's structure and ground state.", "In our tests on compounds of Rh, Ir, Pd, Pt or Au with oxygen or a halogen, the gap in r²SCAN was typically 30 to 50% narrower than HSE06's, which may itself be too wide."], "structure": {"cell": {"a": 16.495, "b": 5.166, "c": 7.994, "beta": 115.53}, "sites": [["Sr", "4e", 0, 0.6855, 0.25], ["Pt", "4c", 0.25, 0.25, 0], ["P", "8f", 0.1463, 0.2407, 0.2633], ["O", "8f", 0.0545, 0.2783, 0.1058], ["O", "8f", 0.1429, 0.0224, 0.8594], ["O", "8f", 0.1594, 0.4621, 0.4072], ["O", "8f", 0.2289, 0.2368, 0.2246]], "relaxed_in": "r²SCAN", "starting_structure": "a guess, made by putting other elements into another crystal's structure, and relaxing or resizing it with learned potentials"}, "values": {"r²SCAN_gap_without_the_coupling_eV": 2.09, "r²SCAN_gap_with_the_coupling_eV": 2.16, "valence_top_at": "Γ", "conduction_bottom_at": "zone-boundary point k = (0.5, 0.5, −0.5)", "valence_spin_splitting_meV": 0, "valence_spin_splitting_coefficient_α_eV_Å": 0, "conduction_spin_splitting_meV": 0, "conduction_spin_splitting_coefficient_α_eV_Å": 0}, "ground_state": {"method": "r²SCAN", "program": "dft", "energy_above_hull_meV_per_atom": 0, "magnetic_order": "none"}, "notes_on_the_results": {"notes": ["Without the coupling, neither edge is a threefold level that lies clear of the other bands, so no split-off energy is given."]}, "run_times": {"this_property": ["r²SCAN+SOC single point with band energies (24 atoms, 36 k-points, with a search for the band edges over many further k-points): 19 s on 16 vCPUs (AMD EPYC)."]}}